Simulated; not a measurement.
{"formula": "LaRu4Sb12", "space_group": "Im-3", "property": "relaxed structure and ground state", "method": {"name": "revTPSS", "program": "VASP 6.6.1", "in_general": "The crystal is relaxed with density functional theory in VASP, a plane-wave PAW code, using revTPSS, a meta-GGA functional, with spin. DFT starts from a learned potential's guess (PET-MAD or PET-OMat) where that lies near the starting structure, and from the starting structure too where the guess goes far. A few collinear magnetic orders are tried wherever a moment survives, and the relaxation keeps the starting symmetry unless such an order lowers it. All this is at 0 K, for perfectly ordered crystals, without zero-point energy, spin–orbit coupling, a Hubbard U or long-range dispersion forces. VASP gives the energies, forces and stresses, and our own optimiser moves the atoms and the cell, with the stress corrected for the finite cutoff.", "caveats": ["In our tests this functional took one or more elements, which it isn't run on, to energies that seem too low by over 0.1 eV per atom. A compound could do the same."]}, "structure": {"cell": {"a": 9.274}, "sites": [["La", "2a", 0, 0, 0], ["Ru", "8c", 0.25, 0.25, 0.25], ["Sb", "24g", 0, 0.1587, 0.3413]], "relaxed_in": "revTPSS", "starting_structure": "a calculated one from the Materials Project", "before_relaxation": {"space_group": "Im-3", "cell": {"a": 9.337}, "sites": [["La", "2a", 0, 0, 0], ["Ru", "8c", 0.25, 0.25, 0.25], ["Sb", "24g", 0, 0.1586, 0.3412]]}}, "values": {"volume_Å3_per_atom": 23.46, "density_g_per_cm3": 8.35, "formation_energy_eV_per_atom": -0.377, "band_gap_eV": 0.0, "magnetic_order": "none"}, "notes_on_the_results": {"notes": ["Relaxed LaRu₄Sb₁₂: space group Im-3, 17 atoms in the primitive cell, 23.46 Å³ per atom, 8.35 g/cm³", "Neighbours: La has 12 Sb at 3.49 Å [distorted icosahedron]. Ru has 6 Sb at 2.61 Å [octahedron, angles 84 to 96°]. Sb has 2 Ru at 2.61 Å (125° apart), 2 Sb at 2.94 Å and 1 La at 3.49 Å.", "Formation energy: −0.377 eV per atom, from double hcp La (space group P6_3/mmc), hcp Ru (space group P6_3/mmc) and rhombohedral Sb (space group R-3m).", "Magnetism: no moments survive from a start with parallel spins.", "Band gap (revTPSS): none, so it is a metal. The density of states at the Fermi level, averaged over about 0.1 eV, is 0.47 per eV per atom."]}, "run_times": {"this_calculation": ["VASP, revTPSS single point (17 atoms, 3×3×3 k-mesh, spin-polarised, light settings): 3.4 h on 4 vCPUs (Intel Xeon).", "VASP, revTPSS single point (17 atoms, 5×5×5 k-mesh): 9.1 min on 16 vCPUs (AMD EPYC).", "The learned potential PET-OMat, finite-difference Hessian to precondition DFT's relaxation, 2 runs (17 atoms): 10 to 11 s each on 4 vCPUs (AMD EPYC).", "VASP, revTPSS relaxation, 2 runs (17 atoms, 3 steps): 26 min (4×4×4 k-mesh) and 44 min (5×5×5 k-mesh) on 16 vCPUs (AMD EPYC).", "VASP, revTPSS single point with band energies (17 atoms, 5×5×5 k-mesh, bands at 23 k-points): 20 min on 16 vCPUs (AMD EPYC).", "Together these used 40 vCPU-hours."]}}